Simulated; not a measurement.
{"series": "Loss of a proton from Fe(III) with n × imidazole, at a net charge of +3", "what_changes": "the number of ligands, n", "about": "These values are gathered from the members' own records, and the series may have further members that aren't given here. A pair of members is compared in the methods that have both. The methods disagree on it if two put it in opposite orders, each by more than any stated margin, and it's otherwise too close to tell if one is within that margin. Signs are counted likewise. A percentage is null where the mean size is within the margin. Agreement between methods doesn't show that they're right.", "quantities": [{"quantity": "pKa, with 12 outer waters", "methods_and_checks": ["Single points in def2-TZVPD and SMD water, with any CCSD(T) in a local approximation (DLPNO) and near its basis limit, on B3LYP-D4's structures and vibrations of the lowest forms that a learned potential proposed, at 25 °C. Any CCSD(T) has ωB97M-V's outer waters. All methods share their arrangements, which scatter by about 6 kJ/mol a solute, so small differences between members may be chance. Against 183 pKa values of complexes and oxoacids that were measured, or follow from measured constants, ωB97M-V's values with 12 outer waters were 1.6 powers of ten off on average (26% of their mean size), with a mean error of −0.3. The other methods' average misses were: PBE0-D3(BJ) 2.2, r²SCAN-D4 2.6, CCSD(T) 2.1 (on 81). Between like-charged cases that differ only in the ion or the ligand, the 1548 changes were off by 55% of their measured mean size, and 90% of the 1221 of a power of ten or more had the right sign. Within one oxidation state, the 563 changes were off by 80% of their measured mean size, and 85% of the 362 of a power of ten or more had the right sign. The check of ωB97M-V, whose marks were 2 powers of ten, 50% and 85%, was missed. "], "members": [{"member": "n = 1", "note": "[Fe(C₃H₄N₂)(H₂O)₅]³⁺ ⇌ [Fe(C₃H₄N₂)(OH)(H₂O)₄]²⁺ + H⁺. Its record lists a doubt.", "ωB97M-V": 1.2, "PBE0-D3(BJ)": 0.8, "r²SCAN-D4": -0.4}, {"member": "n = 2", "note": "[Fe(C₃H₄N₂)₂(H₂O)₄]³⁺ ⇌ [Fe(C₃H₄N₂)₂(OH)(H₂O)₃]²⁺ + H⁺.", "ωB97M-V": 3.3, "PBE0-D3(BJ)": 2.4, "r²SCAN-D4": 1.4}], "agreement": {"margin": 0.5, "all methods": {"on_each_member's_sign": {"agree": 1, "disagree": 0, "too_close_to_tell": 1}, "on_each_pair's_order": {"agree": 1, "disagree": 0}}, "PBE0-D3(BJ) against ωB97M-V": {"on_each_member's_sign": {"agree": 2, "disagree": 0}, "on_each_pair's_order": {"agree": 1, "disagree": 0}, "mean_difference": -0.65, "mean_absolute_difference_as_percent_of_the_mean_size": 28.9, "mean_absolute_difference_in_changes_between_members_as_percent_of_their_mean_size": 23.8}, "r²SCAN-D4 against ωB97M-V": {"on_each_member's_sign": {"agree": 1, "disagree": 0, "too_close_to_tell": 1}, "on_each_pair's_order": {"agree": 1, "disagree": 0}, "mean_difference": -1.75, "mean_absolute_difference_as_percent_of_the_mean_size": 77.8, "mean_absolute_difference_in_changes_between_members_as_percent_of_their_mean_size": 14.3}}}, {"quantity": "pKa, with no outer waters", "methods_and_checks": ["Single points in def2-TZVPD and SMD water, with any CCSD(T) in a local approximation (DLPNO) and near its basis limit, on B3LYP-D4's structures and vibrations of the lowest forms that a learned potential proposed, at 25 °C. Each species' form was chosen by ωB97M-V, allowing for outer waters, and so needn't be its lowest without them, or in another method. Against 184 pKa values of complexes and oxoacids that were measured, or follow from measured constants, ωB97M-V's values with no outer waters were 3.7 powers of ten off on average (61% of their mean size), with a mean error of −1.6. The other methods' average misses were: PBE0-D3(BJ) 3.7, r²SCAN-D4 3.6, LC-ωPBE-D3(BJ) 3.8, CCSD(T) 4.3 (on 98). Between like-charged cases that differ only in the ion or the ligand, the 1583 changes were off by 91% of their measured mean size, and 87% of the 1256 of a power of ten or more had the right sign. Within one oxidation state, the 564 changes were off by 118% of their measured mean size, and 85% of the 363 of a power of ten or more had the right sign. The check of ωB97M-V, whose marks were 2 powers of ten, 50% and 85%, was missed. "], "members": [{"member": "n = 1", "note": "[Fe(C₃H₄N₂)(H₂O)₅]³⁺ ⇌ [Fe(C₃H₄N₂)(OH)(H₂O)₄]²⁺ + H⁺. Its record lists a doubt.", "ωB97M-V": -7.7, "PBE0-D3(BJ)": -5.1, "r²SCAN-D4": -7.2, "LC-ωPBE-D3(BJ)": -5.5}, {"member": "n = 2", "note": "[Fe(C₃H₄N₂)₂(H₂O)₄]³⁺ ⇌ [Fe(C₃H₄N₂)₂(OH)(H₂O)₃]²⁺ + H⁺.", "ωB97M-V": -5.2, "PBE0-D3(BJ)": -2.5, "r²SCAN-D4": -4.7, "LC-ωPBE-D3(BJ)": -2.8}], "agreement": {"margin": 0.5, "all methods": {"on_each_member's_sign": {"agree": 2, "disagree": 0}, "on_each_pair's_order": {"agree": 1, "disagree": 0}}, "PBE0-D3(BJ) against ωB97M-V": {"on_each_member's_sign": {"agree": 2, "disagree": 0}, "on_each_pair's_order": {"agree": 1, "disagree": 0}, "mean_difference": 2.65, "mean_absolute_difference_as_percent_of_the_mean_size": 41.1, "mean_absolute_difference_in_changes_between_members_as_percent_of_their_mean_size": 4.0}, "r²SCAN-D4 against ωB97M-V": {"on_each_member's_sign": {"agree": 2, "disagree": 0}, "on_each_pair's_order": {"agree": 1, "disagree": 0}, "mean_difference": 0.5, "mean_absolute_difference_as_percent_of_the_mean_size": 7.8, "mean_absolute_difference_in_changes_between_members_as_percent_of_their_mean_size": 0.0}, "LC-ωPBE-D3(BJ) against ωB97M-V": {"on_each_member's_sign": {"agree": 2, "disagree": 0}, "on_each_pair's_order": {"agree": 1, "disagree": 0}, "mean_difference": 2.3, "mean_absolute_difference_as_percent_of_the_mean_size": 35.7, "mean_absolute_difference_in_changes_between_members_as_percent_of_their_mean_size": 8.0}}}]}